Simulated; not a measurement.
{"film": "Ir", "face": "Ir(111)", "precursor": "Ir(C2H4)2Cp", "co_reactants": ["H2O"], "abbreviations": {"CpH": "cyclopentadiene, C5H6", "Cp": "cyclopentadienyl, C5H5"}, "about": "A calculated cycle of thermal atomic layer deposition (ALD), in growth on one face of the film itself, so it says nothing of nucleation on another material. Its values are calculated, and use a measurement only where they say so. The precursor and the process may never have been tried, and volatility wasn't calculated. * marks an adsorbed species, (g) a gas and (s) a solid. Formulas show which atoms are joined, and no multiple bonds.", "caveat": "In rev-vdW-DF2's tests of this slab with Cl, CO and an adatom, a finer k-mesh than the energies' moved an energy of adsorption by up to 0.02 eV (1.0%), a wider cell (where the site was the same) by 0.05 eV (2.3%), and more held layers by 0.06 eV (2.9%), where the percentages are of those energies' mean size.", "series": ["Thermal ALD on Ir(111) with H2O, in which the metal's precursor changes", "Thermal ALD on Ir(111) from Ir(C2H4)2Cp, in which the co-reactant changes", "Thermal ALD from Ir(C2H4)2Cp and H2O, in which the film or its face changes"], "conditions": "Ir(C2H4)2Cp at 10 Pa for 2 s, then H2O at 100 Pa for 10 s, each followed by 5 s in vacuum.", "method": {"slab": "The slab was cut from the crystal at rev-vdW-DF2's lattice (a = 3.859 Å), and is 11.1 Å thick, with its lowest 67% of atoms held.", "dft": "Plane-wave PAW DFT in our DFT code. Each adsorbed fragment and each step was calculated alone on a slab about 11 to 14 Å wide. Learned potentials proposed poses and paths, and rev-vdW-DF2 gave the structures and the adsorbates' harmonic vibrations. r²SCAN+rVV10, optB88-vdW and RPBE are single points on those. optB88-vdW is close kin to rev-vdW-DF2, so their agreement shows little. RPBE has no dispersion, and can leave a molecule unbound on those structures, which acts as a false barrier to its landing, so its kinetics means little for bulky precursors.", "network": "The steps were listed by rule: the loss of each ligand, the scissions of small fragments, chosen transfers of H and of ligands, and the ways to volatile products. A step outside that list may be faster. A metal complex or silane that any of our cycles doses is taken only in the pose in which it lands, even where a step makes it on the face. Some have a form that is lower by 0.2 to about 2 eV, so such a step can be far too slow. A larger ligand breaks down only by the one or two routes that a rough search with the learned potential PET-MAD found easiest, and takes H in one order. That choice matters: for one Ru precursor, adding other cycles' carbon fragments cut the growth 7 to 600 times, and the precursor's own deposition thousands of times.", "rates": "Harmonic transition-state theory, on the adsorbates' own modes less a saddle's lowest, with those under 50 cm⁻¹ raised to that, and ideal gases with their full entropy. There's no tunnelling, and equivalent paths count once. Diffusion and a molecule's landing in its adsorbed state are assumed to have no barrier. An atom joins or leaves a solid, with no barrier, as a bare adatom. On a flat face a lone one usually lies well above the solid, so the last ligand may leave more easily at a real step or island. A metal atom can also do so with one of the face's O, as at a kink, and in a further run with one halogen. Either can give etching, which may or may not be real. Where DFT's layers of a compound film's own elements, or of Al or Zn, gather into islands, atoms also pass straight between those and the solids, which can speed etching as well as growth, though a step's values are a lone adatom's. Other atoms first have to leave theirs.", "simulation": "Our own mean-field rate equations, with 15 sites a nm² and nothing fitted to measurements, ran from the clean face for up to 100 cycles. Residues can go on building up for thousands, so even a growth that isn't marked as still changing may later fall, or stop. By-products never return, one with a metal, Si or B but no C or H leaves no faster than its vapour pressure in that functional allows (where it isn't also a reactant, and the calculated solids and 100 Pa of O2 can make it up; RPBE's is often many powers of ten above the others', and can give false etching), and the face keeps its structure. In a cycle, residues stay on top and block the face, and a solid that their chemical potentials favour is only noted. The precursor was also run by itself, on the steps that all its cycles on this face share, and once more with its metal's carbides, nitrides, oxides and phosphides free to grow and one atomic layer of the film within reach. Any carbon of its own can also become graphite, with no barrier, in a third such run, and in no other. In those three its own O, and its N except on a nitride, are crowded as its other fragments are. No other solid has a surface of its own, so the model can miss the growth of an oxide that ends a real window. The cycles ended sooner only where they repeated exactly, or were very slow to integrate. Any others are marked as still changing if their deposit varied by over 5% plus 0.005 atoms a nm² in the last 30, unless they swing. A swing's mean can depend on the time steps. Bare foreign adatoms that are under 1e-20 a site name no solid, unless the face also holds islands of them, or bare carbon chains.", "crowding": "A fragment's binding weakens as in DFT's layers of it, or of one with the same two or more atoms other than H, and steeply beyond the densest, which a small cell can make too sharp for a large ligand. Any other, and NH3, is raised by the layer's spreading pressure times its van der Waals footprint, and if it's volatile by at most its binding. Any attraction in DFT's layers is left out, unless single atoms gather into islands. A gas with a calculated vapour pressure counts as volatile above 1e-4 Pa, a sharp switch that can itself start or stop the growth. Only this cycle's own layers lend their curves, so another cycle on this face may crowd the same fragment differently. A molecule that may lie on top of the layer takes almost no room, so one that evaporates slowly can pile up past a layer. A metal complex's saddle is raised as its reactants are, and any other by the mean of its two sides. There are no hydrogen bonds between unlike species, so NH3 and H2O are hindered too much. In 5678 of our rev-vdW-DF2 calculations of a fragment or a saddle in a layer of another, made after this rule was chosen, the mean rise was 0.52 eV, and 0.80 eV by this rule, whose mean error was 0.50 eV (77% of the rises' mean size). 40% of those layers were of O, CO, Cl or F, and 75% on pure metals. A full layer can jam, since a step's products need their whole size in it, which can give a false lack of growth. Growth can be very sensitive to those sizes: making one residue 7% smaller cut one cycle's a hundredfold, and giving fragments that differ only in H their own sizes, in place of one, moved some onsets by over 200 K, in several functionals alike. The model also assumes that H crowds only H, that bare metal atoms crowd only each other, that a co-reactant's own O, N, halogen, Si, B, Al or Zn species crowd only each other (but for O beside a halide or oxide precursor), and that all the rest crowd each other. In DFT's layers those groups do crowd each other. The assumption stands in for a real layer's defects and for reactions on top of it, so the groups' amounts can add up to more than a real face holds. One further run has a single group. Where a layer was calculated in two cells, and its lone fragment binds more strongly in the wider one than in the narrower, that gain is left out, as is any smaller repulsion."}, "checks_against_measurements": ["This model missed our pass mark against published processes (70% of each outcome right, and temperatures within 50 K, better than guessing their median and 75% in order). So did an earlier version, whose cases guided its changes. It ran at its own doses, on flat faces, and is fitted to no case, but wasn't built blind to any. Growth counted, self-limited or not, at any temperature that the paper tried, unless one foreign solid stayed favoured. The figures are rev-vdW-DF2's. Its new cases are too few for a pass. Of 6 processes that grew the metal, it grew it in 3, but all of those are just old cases with one more dose. In 6 that grew an oxide or a nitride, it grew no metal, but nothing else either. For 7 precursors, its temperatures of decomposition were a mean 219 K from the published ones (42% of the absolute temperature; +162 K with its sign), or 120 K (23%; +40 K) if their carbon can become graphite, against 85 K for guessing their median. Many of the published ones are only upper bounds, and one is disputed. On the old cases, which are no test of the changes, it grew the metal in 19 of the 24 that did (RPBE in 4, and rev-vdW-DF2 in 2 if every adsorbate crowds every other), and wrongly in 3 of the 11 that didn't. It was off by 78 K (16%; +58 K) in 18 lowest reported temperatures of growth, against 47 K for guessing, and by 267 K (50%; +255 K) in 8 of decomposition, or 126 K (24%; +37 K) with graphite, against 86 K. Temperatures outside 50 to 650 °C count as those ends, and without graphite 9 of the 15 precursors didn't decompose below 650 °C. Most of the processes that grew the metal burn the ligands of Ru, Rh or Ir, and none confirms the model's growth from a chloride, or of a silicide or an aluminide.", "Against the tabulated enthalpies of 26 whole reactions of 12 precursors (halides, carbonyls and RuO₄), for each molecule of precursor, the mean absolute error was 1.57 eV (47% of the mean size) in rev-vdW-DF2, 1.59 (47%) in r²SCAN+rVV10, 1.94 (57%) in optB88-vdW and 1.76 (52%) in RPBE. Every one was too far uphill in every method, so the methods' spread doesn't show this error. VASP repeated three of them in all but RPBE, and was a further 0.05 to 0.36 eV uphill (2% to 13% of the error). In rev-vdW-DF2, 93 differences between them of over 0.3 eV (5.1 on average) were 15% off, and 95% had the right sign. So rev-vdW-DF2 missed our pass mark (0.5 eV and 15%). For 3 that burn two precursors' ligands, the mean absolute error was 5.53 eV (8.9% of the mean size) in rev-vdW-DF2, 4.46 (7.1%) in r²SCAN+rVV10, 5.67 (9.1%) in optB88-vdW and 4.88 (7.8%) in RPBE. So rev-vdW-DF2 missed our pass mark (the same).", "Against 15 barriers of small molecules on Ru, Rh, Ir and NiAl, derived from measurements (three are those of functionals that match molecular beams, one of them RPBE), the mean absolute error was 0.41 eV (46% of the mean size) in rev-vdW-DF2, 0.50 (55%) in r²SCAN+rVV10, 0.35 (39%) in optB88-vdW and 0.16 (18%) in RPBE. On average rev-vdW-DF2 put the 7 from the gas 0.56 eV (77%) too low, the 5 splittings on the surface 0.29 eV (31%) too low and the 3 recombinations 0.28 eV (22%) too high. In rev-vdW-DF2, 29 differences between them of over 0.2 eV (0.87 on average) were 58% off, and 86% had the right sign. So rev-vdW-DF2 missed our pass mark (0.2 eV and 25%, with differences under 50% off and 85% right in sign). RPBE met it. Trends between faces are barely tested. No measured case had a halogen, a precursor or a large ligand, or was on Mo or a silicide.", "Against 9 binding energies of H, O and small molecules on Ru, Rh and Ir, derived from measurements, the mean absolute error was 0.33 eV (29% of the mean size) in rev-vdW-DF2, 0.49 (43%) in r²SCAN+rVV10, 0.33 (29%) in optB88-vdW and 0.29 (25%) in RPBE. In rev-vdW-DF2, all of them were too strong. RPBE's error is mostly that of NH₃ and two alkanes, which it binds too weakly or not at all. In rev-vdW-DF2, 7 differences between them of over 0.2 eV (0.61 on average) were 25% off, and 100% had the right sign. So rev-vdW-DF2 missed our pass mark (0.2 eV and 25%, with differences under 50% off and 85% right in sign). Trends between faces are barely tested. No measured case had a halogen, a precursor or a large ligand, or was on Mo or a compound."], "this_network": {"fragments": 66, "steps": {"with a saddle": 91, "with no saddle on their lowest proposed path": 1, "with an estimated top": 4}, "layers": 13}, "how_steps_are_given": "Each functional's list is the reaction energy and the barrier (electronic, in eV), and log10 of the rate constant per second at 200, 300 and 400 °C. All are for the bare face, and count from reactants that lie apart, so crowding changes them. A rate is the constant times each reactant's coverage, and a landing's is for one site at its dose's pressure. The bonds and the prefactor are rev-vdW-DF2's, and the prefactor goes with the electronic barrier at 300 °C. The lists of fastest steps rank only scissions, chosen transfers and desorption, and not additions or most other reverse steps, which may be faster.", "cycle": {"simulation": "rev-vdW-DF2's at 400 °C", "outcome": "self-limited growth", "its last cycle's balance for each Ir atom, to two figures, without traces but with side reactions, which an endless supply of gas can make huge": "Ir(C2H4)2Cp(g) + 17 H2O(g) → Ir(s) + 0.24 C2H4(g) + 8.3 CO2(g) + 0.21 CO(g) + 23 H2(g)", "route": "One closed route along that cycle's net flows, for one unit of Ir. Others run beside it, so its net reaction needn't be the balance.", "net": {"reaction": "Ir(C2H4)2Cp(g) + 18 H2O(g) → Ir(s) + 9 CO2(g) + 49/2 H2(g)", "electronic energy, and free energy at 200, 300 and 400 °C with each gas at 1 bar, in eV": {"rev-vdW-DF2": [7.06, -4.49, -6.01, -7.59], "r²SCAN+rVV10": [8.98, -2.57, -4.08, -5.67], "optB88-vdW": [6.1, -5.45, -6.97, -8.55], "RPBE": [6.48, -5.07, -6.58, -8.17]}, "agreement": "The functionals agree on the sign at 300 °C, where they differ by up to 2.89 eV, or 49% of its mean size.", "by_other_methods": {"about": "Enthalpy at 298 K, partly from measurement. The gases and the solid's free atoms are in each method, in Gaussians, with rev-vdW-DF2's vibrations. The atoms condense by their elements' measured enthalpies of sublimation (CRC Handbook, 2000), and a compound forms from its elements in rev-vdW-DF2. It has no spin–orbit coupling, whose lowering of a heavy atom would put deposition further downhill. No rate or simulation uses it. Against the tabulated enthalpies of 12 reductions of gaseous halides and oxides by H₂, the mean absolute error was 0.46 eV (20% of the mean size) in ωB97M-V, 0.55 (23%) in ωB97M(2) and 0.35 (15%) in CCSD(T). So ωB97M-V missed our pass mark (0.5 eV and 15%). On the 26 reactions by which the slabs' methods were checked, the mean absolute error was 0.72 eV (21% of the mean size) in ωB97M-V, 0.85 (25%) in ωB97M(2) and 0.32 (9.4%) in CCSD(T). On the 3 that burn ligands, the mean absolute error was 1.68 eV (2.7% of the mean size) in ωB97M-V, 1.68 (2.7%) in ωB97M(2) and 0.32 (2.1%) in CCSD(T) (on the 1 that gave a value). No scored case had Rh or Ir.", "enthalpy_at_25_°C_eV": {"CCSD(T)": 6.77, "ωB97M-V": 6.58, "ωB97M(2)": 6.64}}}, "doses": [{"dose": "Ir(C2H4)2Cp", "sum": "Ir(C2H4)2Cp(g) → Ir(s) + 9/4 CCHCHC* + 17/4 H2(g)", "steps": [{"step": "Ir(C2H4)2Cp(g) → Ir(C2H4)2(Cp)*", "rev-vdW-DF2": [-1.07, 0.0, 3.7, 3.6, 3.6], "r²SCAN+rVV10": [-1.4, 0.0, 3.7, 3.6, 3.6], "optB88-vdW": [-1.12, 0.0, 3.7, 3.6, 3.6], "RPBE": [0.33, 0.33, -5.7, -5.0, -4.4]}, {"step": "Ir(C2H4)2(Cp)* → Ir(cyclo[CCHCHCHCH])(C2H4)2* + H*", "note": "Its lowest proposed path had no saddle. Any further barrier is the height of a pose on that path over the lowest one.", "rev-vdW-DF2": [-2.71, 0.16, 11.9, 12.1, 12.3], "r²SCAN+rVV10": [-3.01, 0.17, 11.8, 12.1, 12.2], "optB88-vdW": [-2.52, 0.18, 11.7, 12.0, 12.1], "RPBE": [-1.62, 0.3, 10.5, 11.0, 11.3], "log10_prefactor": 13.6}, {"step": "Ir(cyclo[CCHCHCHCH])(C2H4)2* → Ir(C2H4)2* + cyclo[CCHCHCHCH]*", "rev-vdW-DF2": [0.58, 0.83, 5.3, 6.8, 7.8], "r²SCAN+rVV10": [0.5, 0.88, 4.7, 6.3, 7.4], "optB88-vdW": [0.6, 0.73, 6.3, 7.6, 8.5], "RPBE": [0.51, 0.69, 6.7, 8.0, 8.9], "bonds_at_the_saddle": "Ir–C 3.17 Å", "log10_prefactor": 14.0}, {"step": "Ir(C2H4)2* → Ir(C2H4)* + C2H4*", "rev-vdW-DF2": [-0.24, 0.26, 10.0, 10.4, 10.7], "r²SCAN+rVV10": [-0.21, 0.28, 9.7, 10.2, 10.5], "optB88-vdW": [-0.24, 0.27, 9.8, 10.3, 10.6], "RPBE": [-0.31, 0.32, 9.4, 9.9, 10.2], "bonds_at_the_saddle": "Ir–C 2.86 Å", "log10_prefactor": 12.7}, {"step": "cyclo[CCHCHCHCH]* → CHCHCHCHC*", "rev-vdW-DF2": [-0.77, 0.88, 4.1, 5.6, 6.8], "r²SCAN+rVV10": [-0.87, 0.86, 4.3, 5.9, 7.0], "optB88-vdW": [-0.73, 0.92, 3.6, 5.3, 6.5], "RPBE": [-0.75, 0.9, 3.9, 5.5, 6.7], "bonds_at_the_saddle": "C–C 2.00 Å", "log10_prefactor": 13.4}, {"step": "CHCHCHCHC* → CCHCHCHC* + H*", "rev-vdW-DF2": [-0.17, 0.52, 9.1, 9.9, 10.5], "r²SCAN+rVV10": [-0.21, 0.49, 9.4, 10.2, 10.7], "optB88-vdW": [-0.2, 0.55, 8.8, 9.7, 10.3], "RPBE": [-0.25, 0.49, 9.4, 10.1, 10.7], "bonds_at_the_saddle": "C–H 1.32 Å", "log10_prefactor": 14.4}, {"step": "CCHCHCHC* → CHCHCHC* + C*", "rev-vdW-DF2": [0.59, 1.66, -4.9, -1.9, 0.2], "r²SCAN+rVV10": [0.45, 1.64, -4.8, -1.8, 0.3], "optB88-vdW": [0.71, 1.67, -5.1, -2.1, 0.1], "RPBE": [0.73, 1.72, -5.6, -2.5, -0.3], "bonds_at_the_saddle": "C–C 2.58 Å", "log10_prefactor": 12.6}, {"step": "CHCHCHC* → CCHCHC* + H*", "rev-vdW-DF2": [-0.28, 0.32, 11.0, 11.4, 11.7], "r²SCAN+rVV10": [-0.36, 0.27, 11.6, 11.9, 12.1], "optB88-vdW": [-0.21, 0.43, 9.9, 10.5, 11.0], "RPBE": [-0.22, 0.39, 10.3, 10.8, 11.2], "bonds_at_the_saddle": "C–H 1.46 Å", "log10_prefactor": 14.3}, {"step": "Ir(C2H4)* → Ir* + C2H4*", "rev-vdW-DF2": [0.68, 1.09, 0.6, 2.5, 3.9], "r²SCAN+rVV10": [0.74, 1.11, 0.4, 2.4, 3.8], "optB88-vdW": [0.67, 1.12, 0.3, 2.3, 3.7], "RPBE": [1.04, 1.48, -3.6, -0.9, 1.0], "bonds_at_the_saddle": "Ir–C 2.36 Å", "log10_prefactor": 12.1}, {"step": "C2H4* → CH2CH* + H*", "times": "2", "rev-vdW-DF2": [-0.17, 0.28, 10.9, 11.2, 11.4], "r²SCAN+rVV10": [-0.25, 0.2, 11.7, 11.8, 12.0], "optB88-vdW": [-0.08, 0.4, 9.6, 10.1, 10.5], "RPBE": [-0.06, 0.39, 9.7, 10.2, 10.6], "bonds_at_the_saddle": "C–H 1.48 Å", "log10_prefactor": 13.6}, {"step": "CH2CH* → C2H2* + H*", "times": "3/4", "rev-vdW-DF2": [-0.35, 0.32, 10.6, 11.1, 11.4], "r²SCAN+rVV10": [-0.48, 0.21, 11.8, 12.0, 12.2], "optB88-vdW": [-0.29, 0.42, 9.5, 10.2, 10.6], "RPBE": [-0.29, 0.38, 10.0, 10.5, 10.9], "bonds_at_the_saddle": "C–H 1.37 Å", "log10_prefactor": 13.8}, {"step": "CH2CH* → CH2C* + H*", "times": "5/4", "rev-vdW-DF2": [-0.45, 0.17, 12.1, 12.3, 12.5], "r²SCAN+rVV10": [-0.6, 0.04, 13.0, 13.1, 13.1], "optB88-vdW": [-0.39, 0.26, 11.2, 11.6, 11.8], "RPBE": [-0.42, 0.19, 11.9, 12.1, 12.3], "bonds_at_the_saddle": "C–H 1.39 Å", "log10_prefactor": 13.8}, {"step": "C2H2* → 2 CH*", "times": "3/4", "rev-vdW-DF2": [-0.63, 0.63, 6.7, 7.7, 8.5], "r²SCAN+rVV10": [-0.71, 0.61, 6.9, 7.9, 8.7], "optB88-vdW": [-0.56, 0.67, 6.2, 7.4, 8.2], "RPBE": [-0.58, 0.66, 6.4, 7.5, 8.3], "bonds_at_the_saddle": "C–C 2.33 Å", "log10_prefactor": 13.3}, {"step": "CH2C* → CHC* + H*", "times": "5/4", "rev-vdW-DF2": [0.66, 1.44, -0.1, 2.3, 4.0], "r²SCAN+rVV10": [0.58, 1.46, -0.4, 2.0, 3.8], "optB88-vdW": [0.72, 1.5, -0.8, 1.7, 3.5], "RPBE": [0.75, 1.55, -1.3, 1.3, 3.1], "bonds_at_the_saddle": "C–H 1.60 Å", "log10_prefactor": 14.9}, {"step": "CHC* + CH* → CHCHC*", "times": "5/4", "rev-vdW-DF2": [0.0, 1.27, -0.5, 1.8, 3.4], "r²SCAN+rVV10": [0.08, 1.4, -1.9, 0.7, 2.5], "optB88-vdW": [-0.05, 1.25, -0.3, 2.0, 3.6], "RPBE": [-0.01, 1.27, -0.6, 1.8, 3.4], "bonds_at_the_saddle": "C–C 2.00 Å", "log10_prefactor": 13.0}, {"step": "CH* → C* + H*", "times": "1/4", "rev-vdW-DF2": [0.47, 1.1, 2.6, 4.5, 5.8], "r²SCAN+rVV10": [0.37, 1.05, 3.2, 4.9, 6.2], "optB88-vdW": [0.5, 1.17, 1.9, 3.9, 5.3], "RPBE": [0.54, 1.17, 1.9, 3.9, 5.3], "bonds_at_the_saddle": "C–H 1.53 Å", "log10_prefactor": 14.2}, {"step": "CHCHC* + C* → CCHCHC*", "times": "5/4", "rev-vdW-DF2": [-0.53, 1.12, 1.2, 3.2, 4.7], "r²SCAN+rVV10": [-0.42, 1.27, -0.4, 1.9, 3.6], "optB88-vdW": [-0.54, 1.12, 1.2, 3.3, 4.7], "RPBE": [-0.57, 1.12, 1.2, 3.3, 4.7], "bonds_at_the_saddle": "C–C 2.13 Å", "log10_prefactor": 13.1}, {"step": "2 H* → H2*", "times": "17/4", "rev-vdW-DF2": [0.96, 1.01, 4.0, 6.0, 7.3], "r²SCAN+rVV10": [1.18, 1.19, 2.2, 4.4, 6.0], "optB88-vdW": [0.88, 0.95, 4.7, 6.5, 7.8], "RPBE": [0.77, 0.93, 4.9, 6.7, 7.9], "bonds_at_the_saddle": "H–H 0.76 Å", "log10_prefactor": 14.9}, {"step": "H2* → H2(g)", "times": "17/4", "rev-vdW-DF2": [0.05, 0.05, 11.1, 11.0, 11.0], "r²SCAN+rVV10": [0.06, 0.06, 11.0, 10.9, 10.9], "optB88-vdW": [0.06, 0.06, 11.0, 10.9, 10.9], "RPBE": [-0.02, 0.0, 11.8, 11.6, 11.5], "log10_prefactor": 11.4}, {"step": "Ir* → Ir(s)", "reaction_energy_eV": {"rev-vdW-DF2": -1.83, "r²SCAN+rVV10": -1.93, "optB88-vdW": -1.73, "RPBE": -1.72}}]}, {"dose": "H2O", "sum": "9/4 CCHCHC* + 18 H2O(g) → 9 CO2(g) + 81/4 H2(g)", "steps": [{"step": "CCHCHC* → CHCHC* + C*", "times": "9/4", "rev-vdW-DF2": [0.53, 1.65, -3.9, -0.9, 1.2], "r²SCAN+rVV10": [0.42, 1.69, -4.3, -1.3, 0.9], "optB88-vdW": [0.54, 1.65, -4.0, -0.9, 1.2], "RPBE": [0.57, 1.69, -4.3, -1.2, 0.9], "bonds_at_the_saddle": "C–C 2.13 Å", "log10_prefactor": 13.6}, {"step": "CHCHC* → CHC* + CH*", "times": "9/4", "rev-vdW-DF2": [0.0, 1.27, 0.6, 2.9, 4.5], "r²SCAN+rVV10": [-0.08, 1.32, 0.2, 2.5, 4.1], "optB88-vdW": [0.05, 1.3, 0.4, 2.7, 4.3], "RPBE": [0.01, 1.29, 0.5, 2.8, 4.4], "bonds_at_the_saddle": "C–C 2.00 Å", "log10_prefactor": 14.1}, {"step": "H2O(g) → H2O*", "times": "18", "rev-vdW-DF2": [-0.53, 0.0, 5.3, 5.2, 5.2], "r²SCAN+rVV10": [-0.7, 0.0, 5.3, 5.2, 5.2], "optB88-vdW": [-0.52, 0.0, 5.3, 5.2, 5.2], "RPBE": [-0.08, 0.0, 3.5, 3.5, 3.6]}, {"step": "CHC* → CH* + C*", "times": "9/4", "rev-vdW-DF2": [-0.72, 0.72, 5.1, 6.4, 7.3], "r²SCAN+rVV10": [-0.79, 0.73, 5.1, 6.4, 7.3], "optB88-vdW": [-0.68, 0.74, 5.0, 6.3, 7.2], "RPBE": [-0.65, 0.76, 4.8, 6.1, 7.1], "bonds_at_the_saddle": "C–C 2.29 Å", "log10_prefactor": 12.8}, {"step": "H2O* → OH* + H*", "times": "18", "rev-vdW-DF2": [0.23, 0.79, 5.2, 6.3, 7.1], "r²SCAN+rVV10": [0.18, 0.86, 4.5, 5.7, 6.6], "optB88-vdW": [0.23, 0.81, 5.0, 6.2, 7.0], "RPBE": [0.38, 0.87, 4.4, 5.7, 6.6], "bonds_at_the_saddle": "O–H 1.48 Å", "log10_prefactor": 13.3}, {"step": "CH* → C* + H*", "times": "9/2", "values": "as above"}, {"step": "OH* + C* → COH*", "times": "9", "rev-vdW-DF2": [-0.81, 0.9, 3.6, 5.3, 6.5], "r²SCAN+rVV10": [-0.68, 1.03, 2.3, 4.2, 5.5], "optB88-vdW": [-0.81, 0.89, 3.7, 5.4, 6.6], "RPBE": [-1.01, 0.8, 4.7, 6.2, 7.2], "bonds_at_the_saddle": "C–O 2.12 Å", "log10_prefactor": 13.2}, {"step": "COH* → CO* + H*", "times": "9", "rev-vdW-DF2": [-0.7, 1.08, 2.9, 4.6, 5.8], "r²SCAN+rVV10": [-0.79, 1.15, 2.1, 4.0, 5.3], "optB88-vdW": [-0.8, 1.11, 2.5, 4.3, 5.6], "RPBE": [-0.86, 1.13, 2.3, 4.1, 5.4], "bonds_at_the_saddle": "O–H 1.33 Å", "log10_prefactor": 14.1}, {"step": "OH* → H* + O*", "times": "9", "rev-vdW-DF2": [-0.26, 0.92, 4.7, 6.2, 7.2], "r²SCAN+rVV10": [-0.29, 1.03, 3.5, 5.2, 6.4], "optB88-vdW": [-0.25, 0.96, 4.4, 5.9, 7.0], "RPBE": [-0.2, 0.97, 4.2, 5.8, 6.8], "bonds_at_the_saddle": "O–H 1.43 Å", "log10_prefactor": 14.3}, {"step": "CO* + O* → CO2*", "times": "9", "rev-vdW-DF2": [0.8, 1.28, -0.9, 1.5, 3.2], "r²SCAN+rVV10": [0.99, 1.42, -2.3, 0.4, 2.2], "optB88-vdW": [0.75, 1.3, -1.0, 1.4, 3.0], "RPBE": [0.36, 1.35, -1.5, 1.0, 2.7], "bonds_at_the_saddle": "O–C 1.76 Å", "log10_prefactor": 12.8}, {"step": "CO2* → CO2(g)", "times": "9", "rev-vdW-DF2": [0.17, 0.17, 12.3, 12.5, 12.6], "r²SCAN+rVV10": [0.26, 0.26, 11.4, 11.7, 11.9], "optB88-vdW": [0.22, 0.22, 11.8, 12.0, 12.2], "RPBE": [-0.1, 0.0, 13.0, 13.1, 13.1], "log10_prefactor": 14.0}, {"step": "2 H* → H2*", "times": "81/4", "values": "as above"}, {"step": "H2* → H2(g)", "times": "81/4", "values": "as above"}]}]}, "competing_reactions": {"fastest_steps_of_each_reactant_and_ligand": {"Ir(C2H4)2(Cp)*": [{"step": "Ir(C2H4)2(Cp)* → Ir(cyclo[CCHCHCHCH])(C2H4)2* + H*", "values": "as above"}, {"step": "Ir(C2H4)2(Cp)* → Ir(C2H4)2Cp(g)", "rev-vdW-DF2": [1.07, 1.07, 7.5, 9.4, 10.7], "r²SCAN+rVV10": [1.4, 1.4, 4.0, 6.5, 8.2], "optB88-vdW": [1.12, 1.12, 6.9, 8.9, 10.3], "RPBE": [-0.33, 0.0, 13.0, 13.1, 13.1], "log10_prefactor": 18.8}, {"step": "Ir(C2H4)2(Cp)* → Ir(C2H4)2* + (Cp)*", "note": "Its top isn't a converged saddle, but is held where a learned potential's was.", "rev-vdW-DF2": [-2.73, 0.56, 8.2, 9.2, 9.9], "r²SCAN+rVV10": [-3.06, 0.61, 7.7, 8.8, 9.5], "optB88-vdW": [-2.58, 0.62, 7.6, 8.7, 9.5], "RPBE": [-1.78, 0.76, 6.1, 7.5, 8.4], "log10_prefactor": 14.1}], "H2O*": [{"step": "H2O* → H2O(g)", "rev-vdW-DF2": [0.53, 0.53, 10.0, 10.8, 11.3], "r²SCAN+rVV10": [0.7, 0.7, 8.2, 9.3, 10.1], "optB88-vdW": [0.52, 0.52, 10.1, 10.9, 11.4], "RPBE": [0.08, 0.08, 13.0, 13.1, 13.1], "log10_prefactor": 15.5}, {"step": "H2O* + O* → 2 OH*", "rev-vdW-DF2": [0.49, 0.49, 6.8, 7.7, 8.4], "r²SCAN+rVV10": [0.47, 0.47, 7.0, 7.9, 8.5], "optB88-vdW": [0.48, 0.48, 6.8, 7.8, 8.4], "RPBE": [0.58, 0.58, 5.8, 6.9, 7.7], "bonds_at_the_saddle": "O–H 1.23 Å, H–O 1.20 Å", "log10_prefactor": 12.0}, {"step": "H2O* → OH* + H*", "values": "as above"}], "C2H4*": [{"step": "C2H4* → CH2CH* + H*", "values": "as above"}, {"step": "C2H4* → C2H4(g)", "rev-vdW-DF2": [1.39, 1.39, 2.7, 5.1, 6.8], "r²SCAN+rVV10": [1.6, 1.6, 0.4, 3.2, 5.2], "optB88-vdW": [1.35, 1.35, 3.1, 5.5, 7.1], "RPBE": [0.61, 0.61, 11.0, 12.0, 12.7], "log10_prefactor": 17.3}, {"step": "C2H4* → 2 CH2*", "rev-vdW-DF2": [0.34, 1.45, -1.7, 0.9, 2.8], "r²SCAN+rVV10": [0.27, 1.45, -1.7, 0.9, 2.8], "optB88-vdW": [0.41, 1.52, -2.4, 0.4, 2.3], "RPBE": [0.42, 1.54, -2.6, 0.2, 2.1], "bonds_at_the_saddle": "C–C 2.07 Å", "log10_prefactor": 13.7}], "(Cp)*": [{"step": "(Cp)* → cyclo[CCHCHCHCH]* + H*", "rev-vdW-DF2": [0.6, 1.15, 2.8, 4.7, 6.0], "r²SCAN+rVV10": [0.56, 1.15, 2.8, 4.7, 6.0], "optB88-vdW": [0.66, 1.21, 2.1, 4.1, 5.6], "RPBE": [0.68, 1.21, 2.2, 4.2, 5.6], "bonds_at_the_saddle": "C–H 1.57 Å", "log10_prefactor": 14.8}, {"step": "(Cp)* → CHCHCHCHCH*", "rev-vdW-DF2": [0.11, 1.13, 1.6, 3.7, 5.1], "r²SCAN+rVV10": [0.09, 1.17, 1.3, 3.4, 4.8], "optB88-vdW": [0.15, 1.19, 1.0, 3.2, 4.7], "RPBE": [0.19, 1.21, 0.9, 3.0, 4.5], "bonds_at_the_saddle": "C–C 2.02 Å", "log10_prefactor": 13.6}]}, "the_precursor_alone": {"about": "One dose and purge of the precursor on the clean face at 400 °C, in rev-vdW-DF2's simulation.", "gases_given_off_less_taken_up_per_nm2": {"H2(g)": 7.0, "Ir(C2H4)2Cp(g)": -1.9, "C2H4(g)": 0.46}, "left_on_each_nm2": {"CCHCHC*": 2.9, "CCHCHCHC*": 0.77, "C*": 0.15}, "one_of_its_routes": "Ir(C2H4)2Cp(g) → Ir(s) + CCHCHCHC* + 2 C2H4(g) + H2(g)", "steps": [{"step": "Ir(C2H4)2Cp(g) → Ir(C2H4)2(Cp)*", "values": "as above"}, {"step": "Ir(C2H4)2(Cp)* → Ir(cyclo[CCHCHCHCH])(C2H4)2* + H*", "values": "as above"}, {"step": "Ir(cyclo[CCHCHCHCH])(C2H4)2* → Ir(C2H4)2* + cyclo[CCHCHCHCH]*", "values": "as above"}, {"step": "Ir(C2H4)2* → Ir(C2H4)* + C2H4*", "values": "as above"}, {"step": "cyclo[CCHCHCHCH]* → CHCHCHCHC*", "values": "as above"}, {"step": "CHCHCHCHC* → CCHCHCHC* + H*", "values": "as above"}, {"step": "Ir(C2H4)* → Ir* + C2H4*", "values": "as above"}, {"step": "C2H4* → C2H4(g)", "times": "2", "values": "as above"}, {"step": "2 H* → H2*", "values": "as above"}, {"step": "H2* → H2(g)", "values": "as above"}, {"step": "Ir* → Ir(s)", "values": "as above"}]}, "by_thermodynamics": {"about": "Each reactant's most favourable overall reaction by itself or with the film, whatever its rate, among the calculated solids and this network's gases, by rev-vdW-DF2's free energy at 300 °C.", "Ir(C2H4)2Cp": {"reaction": "Ir(C2H4)2Cp(g) → Ir(s) + 23/4 C(s) + 13/4 CH4(g)", "electronic energy, and free energy at 200, 300 and 400 °C with each gas at 1 bar, in eV": {"rev-vdW-DF2": [-5.13, -6.44, -6.68, -6.92], "r²SCAN+rVV10": [-5.27, -6.58, -6.82, -7.06], "optB88-vdW": [-5.21, -6.52, -6.77, -7.0], "RPBE": [-4.32, -5.63, -5.88, -6.11]}, "agreement": "The functionals agree on the sign at 300 °C, where they differ by up to 0.94 eV, or 14% of its mean size."}, "H2O": "none"}, "decomposition_in_the_gas": {"method": "Single points in Gaussian bases in our DFT code, on PBE0-D3(BJ) structures, for the single steps that a search with the learned potential OrbMol-v2 found likeliest. Saddles have transition-state theory's rates, and bonds that break without one a ceiling, from rejoining at every collision. The rates are for 10 Pa of the vapour in 100 Pa of N2, and are forward ones alone, so less is lost where the products rejoin. Surfaces, chains and routes of several steps aren't counted, and can be far faster. Against 5 measured rates of silanes' and aluminium alkyls' eliminations at high pressure, the rates were off by a mean factor of 18.1 in ωB97M-V, 19.8 in PBE0-D3(BJ) and 86.0 in r²SCAN-D4. As free-energy barriers, in ωB97M-V, 8 differences between them of over 0.2 eV (0.68 on average) were 29% off, and 100% had the right sign. So ωB97M-V missed our pass mark (tenfold, with differences under 50% off and 85% right in sign). No transition metal's rate was checked, nor the slowing at low pressure. These rates aren't in the simulation.", "Ir(C2H4)2Cp": {"fastest_at_400_°C": "Ir(C2H4)2Cp → Ir(C2H4)Cp + C2H4", "log10 of a ceiling on the calculated channels' forward rate per second at 200, 300 and 400 °C": {"ωB97M-V": [-3.6, 0.2, 2.9], "PBE0-D3(BJ)": [-4.6, -0.6, 2.2], "r²SCAN-D4": [-4.5, -0.5, 2.4], "ωB97M(2)": [-5.3, -1.1, 1.8], "CCSD(T)": [-4.0, -0.1, 2.7]}}, "H2O": {"fastest_at_400_°C": "H2O → OH + H", "log10 of a ceiling on the calculated channels' forward rate per second at 200, 300 and 400 °C": {"ωB97M-V": [-45.4, -36.0, -29.4], "PBE0-D3(BJ)": [-44.1, -35.0, -28.5], "r²SCAN-D4": [-44.1, -34.9, -28.5], "ωB97M(2)": [-45.7, -36.3, -29.6], "CCSD(T)": [-45.7, -36.3, -29.6]}}}}, "simulated_growth": {"about": "Simulated every 25 °C. Growth is the metal's atoms a nm² in the last cycle, and counts from 0.15. It's unlimited, as in chemical vapour deposition, if it's over 30 or if a dose of the precursor by itself still deposits over a quarter as much after 200 to 1,900 s of it, on the shared steps, which lack any traps or routes that this cycle's add. That deposit may then still be changing, by tenfold or more. What one reactant deposits otherwise is named at about that share, and etching is a net loss of the metal. Such rates assume an endless supply of gas. Self-limited growth needn't be saturated, since the cycle may clear the residues that stop a reactant by itself. A window is where growth is self-limited, the metal's share of the deposit is within 9 at.% of the film's, the precursor doesn't go on depositing with its residues, and no foreign solid is named. One is named only if it's favoured at the end of every dose (in unlimited growth, of the precursor's), among the elements and the incomplete set of compounds, nearly all binary, that were calculated. The face also has to hold over one atom a nm² of each of its foreign elements, even if only in whole ligands, so a solid may be favoured within a window too. Of several, the one that gains most for each of its atoms is named, though another may be more stable. All four functionals put every checked deposition from a halide, a carbonyl or RuO4 too far uphill, by about half of its enthalpy's mean size, so a lack of growth, or etching, may be false even where they agree.", "doubt": "The precursor's carbon has no sink in the model's main runs, so any that stays shuts the face, and limits the growth by assumption. A lack of deposition by the precursor alone, or a window's upper end, is therefore no sign that it's stable. In the other limit, if its carbon can also become graphite with no barrier, which may be too easy, the precursor alone first goes on depositing at 400 °C in rev-vdW-DF2. Only bare C atoms and chains become graphite, so any other fragments can jam the face, and delay that by over 100 K.", "rev-vdW-DF2": {"outcomes": {"50 to 350 °C": "no growth of Ir, with solid C favoured", "375 to 650 °C": "self-limited growth"}, "°C": [100, 150, 200, 250, 300, 350, 400], "Ir in a cycle": [0, 0, 0, 0, 0, 0, 2.0], "Ir from the precursor alone, with no sink for its carbon": [0, 0.0092, 0.013, 0, 0, 0, 0], "Ir from the precursor alone, if its residues can form solids, and its carbon graphite, with no barrier": [0, 0.0069, 0.0083, 0, 0, 0, 3.0], "still_changing_in_the_last_cycle": "125 °C", "C left in broken ligands by its first dose": [9.1, 8.0, 11, 13, 15, 16, 16], "at_350_°C_where_the_cycles_give_no_growth": {"left_on_each_nm2": {"O*": 7.8, "CCHCHC*": 3.3, "CCHCHCHC*": 0.95}, "most_limiting_step": "None was confirmed. Making CCHCHCHC* → CHCHCHC* + C* ten times faster both ways raises the growth a few cycles later from 0.00051 to 0.0037, the most of 32 tried that pile up no residue, but that gain fades. Over the last 20 of 200 more cycles the mean growth is 0.00032 with that haste, and 0.00038 without. No other step was followed so long."}}, "r²SCAN+rVV10": {"outcomes": {"50 to 375 °C": "no growth of Ir, with solid C favoured", "400 to 650 °C": "self-limited growth"}, "°C": [100, 150, 200, 250, 300, 350, 400], "Ir in a cycle": [0, 0.0089, 0, 0, 0, 0, 1.9], "Ir from the precursor alone, with no sink for its carbon": [0, 0, 0.0091, 0, 0, 0, 0], "Ir from the precursor alone, if its residues can form solids, and its carbon graphite, with no barrier": [0, 0.0053, 0.0053, 0, 0, 0, 0.017], "still_changing_in_the_last_cycle": "150 °C", "C left in broken ligands by its first dose": [9.2, 9.1, 9.8, 14, 16, 16, 16], "at_375_°C_where_the_cycles_give_no_growth": {"left_on_each_nm2": {"O*": 7.8, "CCHCHC*": 3.8, "CCHCHCHC*": 0.47}, "most_limiting_step": "None was confirmed. Making CCHCHCHC* → CHCHCHC* + C* ten times faster both ways raises the growth a few cycles later from 0.00021 to 0.0019, the most of 36 tried that pile up no residue, but that gain fades. Over the last 20 of 200 more cycles the mean growth is 0.00016 with that haste, and 0.00017 without. No other step was followed so long."}}, "optB88-vdW": {"outcomes": {"50 to 350 °C": "no growth of Ir, with solid C favoured", "375 to 650 °C": "self-limited growth"}, "°C": [100, 150, 200, 250, 300, 350, 400], "Ir in a cycle": [0, 0.013, 0, 0, 0, 0, 2.3], "Ir from the precursor alone, with no sink for its carbon": [0, 0.0074, 0.0082, 0, 0, 0, 0], "Ir from the precursor alone, if its residues can form solids, and its carbon graphite, with no barrier": [0, 0.014, 0.0059, 0, 0, 0, 2.9], "still_changing_in_the_last_cycle": "150 °C", "C left in broken ligands by its first dose": [8.9, 5.6, 7.0, 14, 15, 15, 16], "at_350_°C_where_the_cycles_give_no_growth": {"left_on_each_nm2": {"O*": 7.8, "CCHCHC*": 3.2, "CCHCHCHC*": 1.0}, "most_limiting_step": "None was confirmed. Making CCHCHCHC* → CHCHCHC* + C* ten times faster both ways raises the growth a few cycles later from 0.00078 to 0.005, the most of 30 tried that pile up no residue, but that gain fades. Over the last 20 of 200 more cycles the mean growth is 0.00053 with that haste, and 0.00058 without. No other step was followed so long."}}, "RPBE": {"outcomes": {"50 to 650 °C": "no growth of Ir"}, "°C": [100, 150, 200, 250, 300, 350, 400], "Ir in a cycle": [0, 0, 0, 0, 0, 0, 0], "Ir from the precursor alone, with no sink for its carbon": [0, 0, 0, 0, 0, 0, 0], "Ir from the precursor alone, if its residues can form solids, and its carbon graphite, with no barrier": [0, 0, 0, 0, 0, 0, 0], "C left in broken ligands by its first dose": [0, 0, 0, 0, 0, 0, 0], "at_400_°C_where_the_cycles_give_no_growth": {"left_on_each_nm2": {"O*": 3.9}, "most_limiting_step": "Ir(C2H4)2(Cp)* → Ir(cyclo[CCHCHCHCH])(C2H4)2* + H*, in the dose and purge of Ir(C2H4)2Cp. Its barrier on the bare face is 0.30 eV. Made ten times faster both ways, it raises the growth a few cycles later from 1.5e-05 to 0.00014, the most of 26 tried that pile up no residue. Over the last 20 of 200 more cycles the mean growth is 0.00014 with that haste, and 1.5e-05 without."}}, "rev-vdW-DF2, if every adsorbate crowds every other": {"50 to 375 °C": "no growth of Ir, with solid C favoured", "400 to 650 °C": "self-limited growth"}}, "one_simulated_cycle": {"about": "Cycle 3 of rev-vdW-DF2's simulation at 400 °C, on each nm². Only the largest amounts are given.", "doses": [{"dose": "Ir(C2H4)2Cp", "gases_given_off_less_taken_up": {"H2(g)": 4.7, "H2O(g)": 3.6, "Ir(C2H4)2Cp(g)": -2.0, "CO2(g)": 1.6, "C2H4(g)": 0.48, "CO(g)": 0.38}, "left_after_its_purge": {"CCHCHC*": 2.8, "CCHCHCHC*": 0.75, "O*": 0.58, "C*": 0.22}}, {"dose": "H2O", "gases_given_off_less_taken_up": {"H2(g)": 42, "H2O(g)": -38, "CO2(g)": 15, "CO(g)": 0.039, "O2(g)": 0.0055}, "left_after_its_purge": {"O*": 7.8}}]}, "simulated_window_up_to_400_°C": {"rev-vdW-DF2": "375 to 400 °C", "r²SCAN+rVV10": "400 °C", "optB88-vdW": "375 to 400 °C", "RPBE": "none", "agreement": "The functionals disagree on whether there is one.", "rev-vdW-DF2, if every adsorbate crowds every other": "400 °C", "what the precursor's own deposition leaves of each window if its carbon can also become graphite with no barrier": {"rev-vdW-DF2": "375 °C", "r²SCAN+rVV10": "400 °C", "optB88-vdW": "375 °C"}, "caveat": "Within rev-vdW-DF2's window, a long dose of the precursor by itself favours solid C. It might go on decomposing on that solid, which the model can't show, so a real window may end far lower.", "solids_within_a_cycle": "At 400 °C rev-vdW-DF2 favours solid C after Ir(C2H4)2Cp, by 0.79 eV an atom. The model keeps such atoms on top, for another dose to remove, so a real film may be less pure, or that solid."}}